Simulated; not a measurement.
{"formula": "Ru5GeSi4", "space_group": "P4/mmm", "property": "plasma frequency and Fermi velocity", "method": {"name": "r²SCAN", "program": "The DFT code and BoltzTraP2 26.3.1", "known_error": "In our tests on 28 metals, its plasma frequencies missed the measured ones by 13% in the median and were mostly too high, most of all in the magnets Fe and FeSn, at 1.7 and 2.6 times the measured."}, "notes": ["BoltzTraP2 interpolated the bands from 14309 irreducible k-points. The sums over the Fermi surface are at 300 K, without spin–orbit coupling. The plasma frequency is Drude's, unscreened. All electrons are taken to have one mean free path λ, which isn't calculated. Correlations that make electrons heavier are left out."], "values": {"plasma_frequency_eV": 5.53, "rms_fermi_velocity_1e5_m_per_s": 10.5, "resistivity_times_mean_free_path_1e-16_ohm_m2": 17.6, "lowest_plasma_frequency_eV": 5.05, "highest_plasma_frequency_eV": 5.75, "resistivity_times_mean_free_path_along_best_axis_1e-16_ohm_m2": 16.5, "resistivity_times_mean_free_path_along_worst_axis_1e-16_ohm_m2": 20.4}, "structure": {"cell": {"a": 2.929, "c": 14.698}, "sites": [["Ru", "1a", 0, 0, 0], ["Ru", "2g", 0, 0, 0.1974], ["Ru", "2g", 0, 0, 0.3943], ["Ge", "1d", 0.5, 0.5, 0.5], ["Si", "2h", 0.5, 0.5, 0.099], ["Si", "2h", 0.5, 0.5, 0.297]], "relaxed_in": "r²SCAN", "starting_structure": "a calculated one from the Alexandria database"}, "ground_state": {"method": "r²SCAN", "program": "dft", "energy_above_hull_meV_per_atom": 25, "magnetic_order": "none"}, "notes_on_the_results": {"notes": ["The plasma frequency is 5.75 eV in the ab plane and 5.05 along c, with a root mean square of 5.53. On their own k-mesh, these sums have 0.13 states per eV and atom at the Fermi level.", "The resistivity times λ is 16.5 × 10⁻¹⁶ Ω m² in the ab plane and 20.4 along c, with a harmonic mean of 17.6."]}, "run_times": {"this_property": ["r²SCAN single point with band energies (10 atoms, 507 k-points, bands at 77 k-points): 12 s on 4 vCPUs (AMD EPYC).", "r²SCAN single point with band energies, 26 runs (10 atoms, 507 k-points): from 8 s (bands at 162 k-points) to 25 s (bands at 1,431 k-points) on 16 vCPUs (AMD EPYC), summing to 7.3 min.", "BoltzTraP2, band interpolation and Boltzmann transport, 5 runs (10 atoms, 7 bands): from 9 s (77 irreducible k-points) to 61 s (2,640 irreducible k-points) on 4 vCPUs (AMD EPYC), summing to 2.0 min.", "BoltzTraP2, band interpolation and Boltzmann transport, 2 runs (10 atoms, 7 bands): 6.8 min (7,095 irreducible k-points) and 17 min (14,309 irreducible k-points) on 32 vCPUs.", "Together these used 15 vCPU-hours."]}}